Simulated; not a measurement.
{"formula": "ZrGeTe4", "space_group": "Cmc2_1", "property": "relaxed structure and ground state", "method": {"name": "BLYP", "program": "dft", "in_general": "The crystal is relaxed with density functional theory in a plane-wave PAW code, using BLYP, a GGA functional, with spin. DFT starts from a learned potential's guess (PET-MAD or PET-OMat) where that lies near the starting structure, and from the starting structure too where the guess goes far. A few collinear magnetic orders are tried wherever a moment survives, and the relaxation keeps the starting symmetry unless such an order lowers it. All this is at 0 K, for perfectly ordered crystals, without zero-point energy, spin–orbit coupling, a Hubbard U or long-range dispersion forces.", "caveats": ["Spin–orbit coupling, which is left out, may narrow this gap. In our tests on 257 tellurides, pooled over methods from PBE and r²SCAN to hybrids and G₀W₀, it took 0.2 eV off the gap in the median, and up to 0.6."]}, "caution": "Some of these results are doubtful; see the notes after them.", "values": {"volume_Å3_per_atom": 63.52, "density_g_per_cm3": 2.94, "formation_energy_eV_per_atom": -0.519, "band_gap_eV": 0.84, "least_direct_gap_eV": 0.84, "magnetic_order": "none"}, "structure": {"cell": {"a": 4.141, "b": 31.986, "c": 11.509}, "sites": [["Zr", "4a", 0, 0.1982, 0], ["Ge", "4a", 0, 0.2618, 0.1939], ["Te", "4a", 0, 0.1821, 0.7278], ["Te", "4a", 0, 0.2384, 0.4261], ["Te", "4a", 0, 0.3314, 0.6797], ["Te", "4a", 0, 0.3703, 0.4649]], "relaxed_in": "BLYP", "starting_structure": "a measured one from the Crystallography Open Database", "before_relaxation": {"space_group": "Cmc2_1", "cell": {"a": 3.979, "b": 15.93, "c": 10.996}, "sites": [["Zr", "4a", 0, 0.1516, 0], ["Ge", "4a", 0, 0.2722, 0.1904], ["Te", "4a", 0, 0.1187, 0.7267], ["Te", "4a", 0, 0.221, 0.4236], ["Te", "4a", 0, 0.4, 0.6875], ["Te", "4a", 0, 0.4846, 0.4709]]}}, "measured": ["The calculation began from the structure of COD 2215468 (Lee et al., Acta Crystallographica E, 2007, doi:10.1107/S1600536807045862)."], "notes_on_the_results": {"notes": ["Relaxed ZrGeTe₄: space group Cmc2_1, 12 atoms in the primitive cell, 63.52 Å³ per atom, 2.94 g/cm³", "Neighbours: Zr has 1 Ge at 3.02 Å and 7 Te at 3.02 to 3.18 Å. Ge has 3 Te (2 at 2.77 and 1 at 2.78 Å) and 1 Zr at 3.02 Å [GeTe₃, with angles of 92 and 97°]. Te1 has 2 Ge at 2.77 Å (97° apart) and 1 Zr at 3.18 Å. Te2 has 1 Ge at 2.78 Å and 2 Zr at 3.02 Å. Te3 has 1 Te at 2.77 Å and 2 Zr at 3.08 Å. Te4 has 1 Te at 2.77 Å and 2 Zr at 3.04 Å.", "The strongest bonds, judged by their lengths, form layers.", "DFT ends in this structure both from the starting structure and from a learned potential's guess.", "Formation energy: −0.519 eV per atom, from hcp Zr (space group P6_3/mmc), Ge (space group Fd-3m) and trigonal Te (space group P3_121).", "Magnetism: no moments survive from a start with parallel spins.", "Band gap (BLYP): 0.84 eV, direct, at the zone-boundary point k = (0, 1, 0). The valence bands are as high at Γ, to within 0.01 eV. Spin–orbit coupling, which is left out, may narrow this gap. In our tests on 257 tellurides, pooled over methods from PBE and r²SCAN to hybrids and G₀W₀, it took 0.2 eV off the gap in the median, and up to 0.6. Here k is in the reciprocal axes of the conventional cell."], "on_the_method": {"caveats": ["Its layers, chains or molecules are all but unbound in this functional, so its volume probably depends on where the relaxation stopped."]}}, "run_times": {"this_calculation": ["BLYP single point, 5 runs (12 atoms): from 22 s (24 k-points, spin-polarised) to 45 s (80 k-points) on 4 vCPUs (Intel Xeon), summing to 2.8 min.", "BLYP relaxation, 7 runs (12 atoms): from 20 s (20 k-points, 2 steps) to 5.1 min (81 k-points, 29 steps) on 4 vCPUs, summing to 15 min.", "BLYP relaxation (12 atoms, 60 k-points, cell with vacuum, 2 steps): 14 s on 16 vCPUs (AMD EPYC).", "BLYP single point with band energies (12 atoms, 40 k-points, bands at 82 k-points, cell with vacuum): 23 s on 16 vCPUs (AMD EPYC).", "BLYP single point with band energies (12 atoms, 40 k-points, bands at 17 k-points, cell with vacuum): 50 s on 4 vCPUs (Intel Xeon).", "Together these used 85 vCPU-minutes."]}}